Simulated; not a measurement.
{"formula": "YSc2ZrS4", "space_group": "P2/m", "property": "orbital make-up of the electronic states", "method": {"name": "r²SCAN, with Löwdin's projections of the states", "program": "our DFT code", "known_error": "In our tests on 61 crystals, our DFT code and VASP agreed within 0.05 eV on a centre and 1 point on a share nine times in ten, but another choice of orbitals often changes a share by 10 to 60% of itself, and typically moves a centre by 0.1 eV, or by 0.3 for an early metal's d and 0.7 for a metal's p."}, "notes": ["Our DFT code projects the states on free atoms' orbitals, made orthogonal by Löwdin's method, and our own script averages over energy, so counts and shares are approximate.", "A shell's centre is the mean energy of the middle 80% of its filled states, over all its element's atoms, and its marks are the means around their 10% and 90% points. Its count includes its share of the bonds, so a formally empty shell has one too.", "Energies are from the Fermi level, and states are counted down to −17 eV. A shell may have gaps between its marks, so its centre is a mean and needn't be a level. Weight in a distant band can pull a mark far out, and the centre too.", "Densities of states are of both spins, and are converged to about 5%, except beside narrow peaks and in dips. Those at the Fermi level are averaged over about 0.1 eV, so beside a steep edge they take in its tail.", "The rest of the states lies in shells that aren't named, such as most elements' outer s, or in no orbital, as between the atoms. Most metals' empty p shells aren't projected on, so their neighbours' counts and shares take in part of that weight.", "The d shells of Y and Sc are wide enough to take in part of the neighbours' states, so their weight in the filled states and at the Fermi level can be too high."], "values": {"filled_shells": {"Y 4d": {"electrons_per_atom": 2.3, "centre_eV": null, "lower_mark_eV": null, "upper_mark_eV": -0.4}, "Sc 3d": {"electrons_per_atom": 2.0, "centre_eV": -3.71, "lower_mark_eV": null, "upper_mark_eV": -0.3}, "Zr 4d": {"electrons_per_atom": 3.2, "centre_eV": -3.23, "lower_mark_eV": null, "upper_mark_eV": -0.3}, "S 3p": {"electrons_per_atom": 4.7, "centre_eV": -5.75, "lower_mark_eV": -7.1, "upper_mark_eV": -4.6}}, "states_at_the_fermi_level_per_eV_per_atom": 0.53, "mean_states_per_eV_per_atom_in_ranges_from_the_fermi_level": {"−1.5 to 0 eV": 0.35, "−0.3 to 0 eV": 0.49, "0 to 0.3 eV": 0.57, "0 to 1.5 eV": 0.88}, "shares_at_the_fermi_level_percent": {"Sc 3d": 39, "Zr 4d": 32, "Y 4d": 13, "S 3p": 8, "the rest": 8}, "states_at_the_fermi_level_per_eV_per_atom_of_its_element": {"Y 4d": 0.56, "Sc 3d": 0.82, "Zr 4d": 1.36, "S 3p": 0.081}}, "structure": {"cell": {"a": 6.449, "b": 3.731, "c": 6.528, "beta": 109.27}, "sites": [["Y", "1a", 0, 0, 0], ["Sc", "1f", 0, 0.5, 0.5], ["Sc", "1g", 0.5, 0, 0.5], ["Zr", "1e", 0.5, 0.5, 0], ["S", "2m", 0.252, 0, 0.7403], ["S", "2n", 0.2595, 0.5, 0.2638]], "relaxed_in": "r²SCAN", "starting_structure": "a calculated one from the Alexandria database"}, "ground_state": {"method": "r²SCAN", "program": "our DFT code", "energy_above_hull_meV_per_atom": 94, "magnetic_order": "none"}, "notes_on_the_results": {"notes": ["Part of Y 4d lies far down, among the s bands, which pull its lower mark down to −12.6 eV, and can pull its centre too, which comes out at −4.61 eV, so neither is given as a value.", "Part of Sc 3d lies far down, among the s bands, which pull its lower mark down to −10.0 eV, so that isn't given as a value.", "Part of Zr 4d lies far down, among the s bands, which pull its lower mark down to −9.3 eV, so that isn't given as a value.", "Within 1.5 eV of the Fermi level the density of states, per eV and atom and averaged over about 0.1 eV, is highest (1.36) at the upper end of that range. Within 1.5 eV of the Fermi level it is lowest (0.18) at the lower end of that range."]}, "run_times": {"this_property": ["Our DFT code, r²SCAN single point with density of states (8 atoms, 360 k-points, 2,178-point k-mesh for the density of states): 33 s on 16 vCPUs (Intel Xeon)."]}}